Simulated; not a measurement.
{"defect": "N in place of Si", "passivant": "H", "place": "8.1 Å into the Si₀.₇₅Ge₀.₂₅ from interface 1, strained Si₀.₇₅Ge₀.₂₅(001) under SiO₂", "stack": "SiO₂ on strained Si₀.₇₅Ge₀.₂₅(001)", "series": ["H beside N on the Si site of Si₀.₇₅Ge₀.₂₅ in a stack of SiO₂ on strained Si₀.₇₅Ge₀.₂₅(001), by its depth at interface 1, strained Si₀.₇₅Ge₀.₂₅(001) under SiO₂"], "model": "The clean cell has 208 atoms and is 10.9 × 10.9 Å in the plane. It repeats 18 Å of Si₀.₇₅Ge₀.₂₅ and 12 Å of amorphous SiO₂, with no vacuum. In the plane the Si₀.₇₅Ge₀.₂₅ has r²SCAN's lattice constant of Si (a = 5.444 Å). The alloy is ordered, but its atoms that bond to the film's anions are all Si, and so are those that bear H. Its band edges are those of a 16-atom cell of another order, which in r²SCAN lay within 0.06 eV (about 10% of the gap) of the mean of six random 64-atom ones. The film is one small, fully bonded network of about 2.2 g/cm³, which stands in for the glass. The channel's atoms with one, two and three bonds to O number 2, 5 and 2 at interface 1, and 2, 5 and 0 at interface 2. The cell has the bonds of a model of SiO₂ on Si(001). That is one of 48 networks that were annealed by switching bonds under a model of springs, with six H atoms on chosen sorts of site. The learned potential PET-MAD relaxed the lowest, and r²SCAN chose among eight for a low energy, a clean gap, a small field in the channel and a usual density. The cell was aged until 47 anneals and pushes with PET-MAD proposed nothing that r²SCAN put 0.01 eV lower. r²SCAN then relaxed its atoms and its period. A real interface has many local structures, and this is only one. The disorder of so small a cell leaves a built-in field of about 0.5 V/nm in the film, in HSE06, which shifts its levels with depth. The alloy's order has two planes of pure Si and two of half Ge in turn, which a trend with depth will follow. The three planes beside interface 2 have no Ge.", "method": "Plane-wave PAW DFT in our DFT code, with waves that fade out about a cutoff of 510 eV and end at 561, the one k-point (¼, ¼, ¼) and 0.01 eV of Gaussian smearing. The meta-GGA r²SCAN and the screened hybrid HSE06 each relaxed all the atoms, at a fixed lattice. The learned potential PET-MAD, which knows no charge, relaxed 48 starts of the bare defect and 78 with the passivant, and proposed their forms. Rough neutral single points, and then the relaxed states' orbitals, suggested which charges could be stable with the Fermi level between about -0.2 and 1.2 eV on HSE06's scale below. No charge past ±4 was tried, nor past ±2 in a cell that differs from the clean one only by an O atom or an added H. r²SCAN relaxed the likeliest forms, and any that were built by rule, with the charge +1, 0 or −1 when bare and +3, +2, +1, 0, −1 or −2 with the passivant. In each charge that the bare defect or the passivated one held, it also relaxed any new form among the lowest two that another learned potential found from those forms and 32 or more distortions. For the bare and the passivated defect that search had two rounds, whose starts and forms are counted together, repeats included. The second had more and other distortions, and handed up to twice as many forms to r²SCAN. HSE06 relaxed the lowest of them, and further starts. Each charge's lowest state was then solved again with a free spin and a search for lower electronic states. A charge counts only if it stays at the defect, and its periodic images are removed by this study's own solution of Komsa and Pasquarello's model for layered dielectrics. The single points are only of the charges that HSE06 holds. So small a cell can't show a shallow level. A layer's band edges are calculated apart, in the same functional on a k-mesh, and lined up by the potential at its inner atoms. They are the bulk material's, and lack a thin layer's confinement, though a monolayer's are those of the lone sheet. A crystal's have r²SCAN's shift from spin–orbit coupling, which nothing else has, and a glass's lie in the tails of its bands. No energy has vibrations or temperature.", "known_errors": "Against 10 measured activation energies of H₂'s reaction with dangling bonds and of the H's loss, with zero-point terms, HSE06 was 0.35 eV off on average (16% of their size). That missed our marks, but beat predicting no change between like cases. The others' mean misses were: HISS 0.36 eV (17%), r²SCAN 0.39 eV (18%). At the Si and Ge of a channel, its barriers counted from H₂ in the gas were on average 0.33 eV too low (21%), and its energies to free an H atom 0.48 eV too high (18%). Some of the measured barriers count from H₂ dissolved in the oxide, which could move that first error by 0.1 eV (6%) either way. Those are all in Si, SiGe, SiC or SiO₂, and no other material's, passivant's or step's energy was checked. r²SCAN's anharmonic X–H stretches were on average 2.6% from 12 measured ones, some of them on free surfaces. That failed our check, as it did no better between like cases than predicting no change. Against 10 measured levels of dangling bonds at Si and SiC under SiO₂, HSE06 was 0.58 eV off on average (28% of the gap). That failed our check, as it did no better between like cases than predicting no change. On Si its +1/0 levels were on average 0.31 eV too low (28%), and its 0/−1 levels 0.13 eV too high (12%). On SiC those of a C adatom over a second-layer C, which may not be the measured centre, were 2.01 eV too high (62%). Against 46 measured levels of main-group defects in bulk crystals, placed in the middle of such stacks' channels, HSE06 gave a value for 43, and was 0.13 eV off on average (7% of the gap). That missed our marks, but beat predicting no change between like cases. Against 24 measured levels of transition metals placed likewise, HSE06 was 0.18 eV off on average (13% of the gap). That passed our check. Against 9 measured levels in insulators, which are less surely assigned, HSE06 gave a value for 7, and was 0.54 eV off on average (8% of the insulator's calculated gap), mostly too low. That missed our marks, but beat predicting no change between like cases. Against 36 measured valence offsets at insulators, HSE06 was 0.73 eV off on average (36% of their size), mostly too low. That missed our marks, but beat predicting no change between like cases. HSE06's isotropic hyperfine couplings were a median of 22% from 9 measured ones. That missed our marks, but beat predicting no change between like cases. A 4×4 k-mesh moved r²SCAN's formation energies of seven defects by up to 0.03 eV (about 1%) in a stack on Si that is 12 Å wide, and a Si vacancy's by 0.18 eV (about 5%) in one of 11 Å. The search for forms had one round unless the method says two, and it can miss a lower one, above all in a glass. After one round, a harder search put some charge over 0.1 eV lower in r²SCAN in 18 of 70 random defects, by 0.55 eV on average (19% of those formation energies) and up to 1.3. After two, a third round did so in 8 of 50 others, by 0.47 eV on average (23% of those formation energies) and up to 1.0. A state with fewer than two unpaired electrons had our DFT code's light search for lower electronic states, and its standard one lowered none of 180 such states. In 139 defects, VASP's r²SCAN levels on the same structures differed by 0.02 eV on average (0.8% of the first layer's HSE06 gap). In 73 cases drawn at random, a wider search from another seed found a passivated form over 0.1 eV lower in r²SCAN for 21, by up to 3.44 eV (74% of its binding energy). In 69 cases, VASP's r²SCAN binding energy on the same structures differed by 0.03 eV on average (0.5%).", "notes": ["In HSE06's charge 0 the passivant isn't bonded to N209, as it is in the rest. A level between the two sorts moves the passivant, which may have a barrier.", "The lone interstitial: In HSE06's charge +1 it brings the new bonds Si55–H209 and Ge61–H209. In HSE06's charge −1 it brings the new bond Si64–H209.", "With the passivant: At a level outside the gap of Si₀.₇₅Ge₀.₂₅, one of the two charges would in time give its carrier to those bands. It stays at the defect here, since this thin cell's gap is wider or its own atoms hold it."], "conventions": "Edges, levels and orbitals count from each functional's own valence edge of Si₀.₇₅Ge₀.₂₅, where that layer comes nearest to the bare defect, though a lone interstitial inside that layer counts from the edge at its own place. A built-in field makes that edge vary with depth, which moves any energy that changes the charge. A binding energy is what it takes to remove the passivant, and a reaction energy is negative where passivation gives energy off. An energy at an edge or at mid-gap has the Fermi level there in Si₀.₇₅Ge₀.₂₅, and each defect in its lowest held charge. Atoms keep their numbers in the clean stack, added ones follow those, and z runs across the layers. Each near atom is at its periodic image nearest the defect, so a bond may cross the cell's edge. An IAO charge is an atom's charge in our DFT code's intrinsic atomic orbitals.", "band_edges_eV": {"HSE06": {"Si₀.₇₅Ge₀.₂₅": {"valence": 0.0, "conduction": 0.91}, "amorphous SiO₂": {"valence": -3.72, "conduction": 3.76}}, "HISS": {"Si₀.₇₅Ge₀.₂₅": {"valence": 0.0, "conduction": 1.17}, "amorphous SiO₂": {"valence": -4.24, "conduction": 4.31}}, "TASK": {"Si₀.₇₅Ge₀.₂₅": {"valence": 0.0, "conduction": 0.84}, "amorphous SiO₂": {"valence": -3.53, "conduction": 4.97}}, "r²SCAN": {"Si₀.₇₅Ge₀.₂₅": {"valence": 0.0, "conduction": 0.57}, "amorphous SiO₂": {"valence": -3.11, "conduction": 3.25}}, "G₀W₀ from HSE06, in the bulk crystal, on HSE06's scale, with no like correction to the defect's levels": {"known_error": "G₀W₀'s edges aren't shown to be better than the hybrids'. It has no vertex terms or vibrations, its gap of Si is 1.41 eV, or 26% over the 1.12 measured at room temperature, and a start from r²SCAN made seven crystals' gaps 6 to 15% narrower.", "Si₀.₇₅Ge₀.₂₅": {"valence": -0.55, "conduction": 0.63}}}, "binding_energy_eV": {"against a free H atom": {"with both in charge +1": {"HSE06": 2.22, "HISS": 2.33, "r²SCAN": 2.32}, "with both in charge 0": {"HSE06": 2.74, "HISS": 2.82, "r²SCAN": 2.76}, "at the valence edge": {"HSE06": 2.6, "HISS": 2.61, "r²SCAN": 2.76}, "at mid-gap": {"HSE06": 2.74, "HISS": 2.82, "r²SCAN": 2.76}, "at the conduction edge": {"HSE06": 2.35, "HISS": 2.53, "r²SCAN": 2.49}}, "against interstitial H, as found at one place 8.3 Å into the Si₀.₇₅Ge₀.₂₅": {"at the valence edge, where HSE06 gives that the charge +1": {"HSE06": 1.44, "r²SCAN": 1.71}, "at mid-gap, where HSE06 gives that the charge −1": {"HSE06": 2.04, "r²SCAN": 1.92}, "at the conduction edge, where HSE06 gives that the charge −1": {"HSE06": 1.19, "r²SCAN": 1.36}}}, "reaction_energy_at_mid-gap_eV": {"exchanging atoms with H₂ molecules": {"HSE06": -0.48, "HISS": -0.56, "r²SCAN": -0.42}}, "effect on the gap of Si₀.₇₅Ge₀.₂₅": {"bare, it has a deep level in the gap; with the passivant, it is neutral across the gap": ["HSE06", "HISS", "TASK", "r²SCAN"]}, "lowest_held_charges_as_the_Fermi_level_rises_through_that_gap": {"bare": {"HSE06": ["+1", "0", "−1"], "HISS": ["+1", "0", "−1"], "TASK": ["0", "−1"], "r²SCAN": ["0", "−1"]}, "passivated": {"HSE06": ["0"], "HISS": ["0"], "TASK": ["0"], "r²SCAN": ["0"]}}, "charge_transition_levels_eV": {"bare": {"+1/0": {"HSE06": 0.14, "HISS": 0.21, "TASK": -0.24, "r²SCAN": -0.14}, "0/−1": {"HSE06": 0.52, "HISS": 0.89, "TASK": 0.4, "r²SCAN": 0.3}}, "passivated": {"+1/0": {"HSE06": -0.38, "HISS": -0.28, "TASK": -0.8, "r²SCAN": -0.58}}}, "agreement_of_the_functionals": {"spread_of_the_binding_energy_at_mid-gap": "0.08 eV, or 3% of HSE06's binding energy", "all_give_the_reaction_with_the_elements_one_sign": true}, "bare_at_mid-gap_in_HSE06": [{"charge": "0", "net_spin_moment_mu_B": 1, "atoms": [{"atom": "N209", "bonds_angstrom": {"Si72": 1.832, "Si56": 1.834, "Si55": 1.836}, "bond_angles_degrees": [117.3, 117.8, 120.9], "iao_charge": -0.95}, {"atom": "Ge71", "bonds_angstrom": {"Si79": 2.361, "Si80": 2.37, "Ge63": 2.421}, "bond_angles_degrees": [107.9, 109.5, 114.6], "iao_charge": -0.08, "iao_charge_in_the_clean_stack": -0.07}], "new_bonds_angstrom": {"Si55–N209": 1.84, "Si56–N209": 1.83, "Si72–N209": 1.83}, "largest_move_of_a_host_atom_angstrom": {"within 5 Å": 0.43, "beyond": 0.21}, "hirshfeld_spins": {"Ge71": 0.45, "N209": 0.08}, "hyperfine_couplings_MHz": [{"atom": "Ge71", "isotope": "Ge-73", "isotropic": -131.3, "principal_values": [-180.5, -107.1, -106.2]}, {"atom": "Si84", "isotope": "Si-29", "isotropic": -35.2, "principal_values": [-43.5, -31.8, -30.2]}, {"atom": "Si85", "isotope": "Si-29", "isotropic": -34.3, "principal_values": [-42.9, -30.7, -29.3]}, {"atom": "N209", "isotope": "N-14", "isotropic": 29.7, "principal_values": [25.4, 25.5, 38.1]}], "localised_orbitals": [{"eV": 0.91, "spin": "down", "filling": 0.0, "share_on_the_near_atoms": 0.52, "largest_shares": {"Ge71": 0.28, "N209": 0.07, "Si80": 0.05, "Si79": 0.04}}], "included_correction_for_periodic_images_eV": 0.0}], "passivated_in_HSE06": [{"charge": "+1", "net_spin_moment_mu_B": 1, "atoms": [{"atom": "N209", "bonds_angstrom": {"H210": 1.044, "Si72": 1.908, "Si56": 1.926, "Ge71": 2.155}, "bond_angles_degrees": [98.0, 102.5, 102.8, 112.0, 116.8, 120.1], "iao_charge": -0.77}, {"atom": "H210", "bonds_angstrom": {"N209": 1.044}, "iao_charge": 0.26}, {"atom": "Si55", "bonds_angstrom": {"Si47": 2.312, "Si46": 2.314, "Ge61": 2.349}, "bond_angles_degrees": [114.9, 115.7, 115.8], "iao_charge": -0.05, "iao_charge_in_the_clean_stack": 0.02}], "new_bonds_angstrom": {"Si56–N209": 1.93, "Ge71–N209": 2.16, "Si72–N209": 1.91, "N209–H210": 1.04}, "largest_move_of_a_host_atom_angstrom": {"within 5 Å": 0.37, "beyond": 0.16}, "hirshfeld_spins": {"Si55": 0.42, "H210": 0.07}, "hyperfine_couplings_MHz": [{"atom": "Si55", "isotope": "Si-29", "isotropic": -100.8, "principal_values": [-223.3, -39.6, -39.5]}, {"atom": "N209", "isotope": "N-14", "isotropic": 43.4, "principal_values": [40.6, 40.7, 48.9]}, {"atom": "H210", "isotope": "H-1", "isotropic": -19.9, "principal_values": [-39.9, -39.9, 19.9]}, {"atom": "Si47", "isotope": "Si-29", "isotropic": 8.9, "principal_values": [5.6, 9.5, 11.6]}], "localised_orbitals": [{"eV": 0.29, "spin": "down", "filling": 0.0, "share_on_the_near_atoms": 0.66, "largest_shares": {"Si55": 0.24, "H210": 0.13, "N209": 0.04}}], "included_correction_for_periodic_images_eV": 0.05}, {"charge": "0", "net_spin_moment_mu_B": 0, "atoms": [{"atom": "N209", "bonds_angstrom": {"Si72": 1.789, "Si56": 1.79, "Ge71": 1.978}, "bond_angles_degrees": [115.1, 119.9, 123.3], "iao_charge": -0.93}, {"atom": "H210", "bonds_angstrom": {"Si55": 1.474}, "iao_charge": -0.06}], "new_bonds_angstrom": {"Si55–H210": 1.47, "Si56–N209": 1.79, "Ge71–N209": 1.98, "Si72–N209": 1.79}, "largest_move_of_a_host_atom_angstrom": {"within 5 Å": 0.42, "beyond": 0.19}, "included_correction_for_periodic_images_eV": 0.0, "near_atoms_angstrom": {"H210": [-0.62, 0.54, -0.55], "N209": [0.62, -0.54, 0.55], "Si56": [1.39, -1.36, -0.84], "Si72": [1.38, 0.83, 1.42], "Ge71": [-0.88, -1.41, 1.5], "Si55": [-1.44, 1.44, -1.39], "Si78": [0.08, 2.37, 2.73], "Si48": [0.13, -2.69, -2.42], "Si43": [2.71, -0.09, -2.42], "Ge57": [2.74, 2.47, 0.18], "Si79": [-2.46, -0.04, 2.77], "Ge63": [-2.49, -2.75, 0.15], "Si46": [0.07, 2.71, -2.62], "Si47": [-2.73, -0.02, -2.66], "Ge61": [-2.71, 2.72, 0.12], "Si75": [2.84, -0.22, 2.92], "Ge59": [2.87, -2.89, 0.2], "Si80": [0.25, -2.9, 2.99], "Si52": [-3.95, -1.41, -1.21]}}], "hydrogen's_vibrations_in_r²SCAN": {"charge": "0", "stretches_with_only_that_bond's_atoms_moving_per_cm": [{"bond": "Si55–H210", "length_angstrom": 1.475, "with_H": {"harmonic": 2227, "anharmonic_fundamental": 2119}, "with_D": {"harmonic": 1603, "anharmonic_fundamental": 1548}}], "harmonic_modes_of_its_H_with_all_other_atoms_held_per_cm": [586, 593, 2194], "their_zero_point_energy_eV": {"H": 0.209, "D": 0.148}}, "higher_forms_with_the_passivant": {"charge +1": {"r²SCAN": [{"eV_higher": 0.08, "net_spin_moment_mu_B": 1, "new_bonds_angstrom": {"Si55–N209": 1.94, "Ge71–N209": 2.18, "Si72–N209": 1.91, "N209–H210": 1.05}}, {"eV_higher": 0.55, "net_spin_moment_mu_B": 1, "new_bonds_angstrom": {"Si55–N209": 2.01, "Si56–N209": 2.0, "Si72–N209": 1.98, "N209–H210": 1.03}}]}, "charge 0": {"r²SCAN": [{"eV_higher": 0.13, "net_spin_moment_mu_B": 0, "new_bonds_angstrom": {"Si55–N209": 1.79, "Si56–H210": 1.47, "Ge71–N209": 1.99, "Si72–N209": 1.79}}, {"eV_higher": 0.4, "net_spin_moment_mu_B": 0, "new_bonds_angstrom": {"Si56–N209": 1.91, "Ge71–N209": 2.13, "Si72–N209": 1.89, "N209–H210": 1.11}}, {"eV_higher": 0.49, "net_spin_moment_mu_B": 0, "new_bonds_angstrom": {"Si55–N209": 1.91, "Ge71–N209": 2.13, "Si72–N209": 1.89, "N209–H210": 1.11}}, {"eV_higher": 0.52, "net_spin_moment_mu_B": 0, "new_bonds_angstrom": {"Si55–N209": 1.8, "Si56–N209": 1.8, "Ge71–N209": 2.02, "Si72–H210": 1.47}}, {"eV_higher": 0.66, "net_spin_moment_mu_B": 0, "new_bonds_angstrom": {"Si43–H210": 1.5, "Si55–N209": 1.81, "Si56–Ge71": 2.47, "Si56–N209": 1.8, "Si72–N209": 1.81}, "broken_bonds_angstrom": {"Si43–Si56": 3.64}}, {"eV_higher": 0.72, "net_spin_moment_mu_B": 0, "new_bonds_angstrom": {"Si55–N209": 1.97, "Si56–N209": 1.97, "Ge71–Si72": 2.72, "Si72–N209": 1.95, "N209–H210": 1.03}}, {"eV_higher": 0.8, "net_spin_moment_mu_B": 0, "new_bonds_angstrom": {"Si46–H210": 1.5, "Si55–Ge71": 2.48, "Si55–N209": 1.8, "Si56–N209": 1.8, "Si72–N209": 1.81}, "broken_bonds_angstrom": {"Si46–Si55": 3.63}}]}}, "charges_tried_and_not_held_with_the_passivant": {"r²SCAN": {"+3": "a hole lay in the stack's own filled states, wholly or in part", "+2": "a hole lay in the stack's own filled states, wholly or in part"}}, "run_times": ["r²SCAN relaxation in our DFT code, 25 runs (208 to 209 atoms): 37 to 507 s each on 16 vCPUs (AMD EPYC, AMD EPYC 9755, AMD EPYC 9R45, Intel Xeon, Intel Xeon 6975P-C, Intel Xeon Platinum 8488C).", "search of the defect's forms with the learned potential PET-MAD, 6 runs (208 to 209 atoms): 221 to 520 s each on 16 vCPUs (AMD EPYC, Intel Xeon).", "r²SCAN single point with a search for lower states in our DFT code, 4 runs (208 to 209 atoms): 89 to 239 s each on 16 vCPUs (AMD EPYC, AMD EPYC 9R45, Intel Xeon 6975P-C).", "r²SCAN rough single points on the proposed forms in our DFT code, 12 runs (208 to 209 atoms): 50 to 177 s each on 16 vCPUs (AMD EPYC, AMD EPYC 9755, Intel Xeon, Intel Xeon 6975P-C).", "r²SCAN relaxation in our DFT code, 58 runs (208 to 209 atoms): 11 to 40 s each on one H100.", "relaxations with a learned potential, and not DFT, 19 runs (208 to 209 atoms): 4 to 17 s each on one shared H100.", "r²SCAN single point with a search for lower states in our DFT code, 7 runs (208 to 209 atoms): 12 to 17 s each on one H100.", "HSE06 relaxation in our DFT code, 8 runs (208 to 209 atoms): 219 to 1,357 s each on 16 vCPUs (AMD EPYC, AMD EPYC 9755, AMD EPYC 9R45, Intel Xeon, Intel Xeon 6975P-C).", "HSE06 single point with a search for lower states in our DFT code, 6 runs (208 to 209 atoms): 30 to 35 s each on one H100.", "HSE06 relaxation in our DFT code, 9 runs (208 to 209 atoms): 15 to 25 s each on one H100.", "HISS single point with a search for lower states in our DFT code, 5 runs (208 to 209 atoms): 46 to 76 s each on one H100.", "HISS single point with a search for lower states in our DFT code (208 atoms): 58 s on one H200.", "TASK single point with a search for lower states in our DFT code, 5 runs (208 to 209 atoms): 12 to 17 s each on one H100.", "TASK single point with a search for lower states in our DFT code (208 atoms): 91 s on 16 vCPUs (AMD EPYC).", "r²SCAN displacements of hydrogen in our DFT code (209 atoms): 501 s on 16 vCPUs (AMD EPYC 9755).", "HSE06 single point with a search for lower states in our DFT code, 3 runs (209 atoms): 539 to 1,024 s each on 32 vCPUs (AMD EPYC 9755, Intel Xeon)."]}